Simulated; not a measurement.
{"formula": "NbCoAs", "space_group": "Pnma", "property": "magnetic ordering temperature, exchange couplings and magnons", "method": {"name": "r²SCAN linear response, with a classical Monte Carlo", "program": "The DFT code and UppASD 6.0.2"}, "notes": ["The spins are turned slightly, with all the electrons free to relax, and the energy is mapped on E = −Σ J e·e over pairs of unit vectors, so a positive J favours parallel spins.", "The model leaves out anisotropy, which can hold a collinear order against a small gain.", "The Curie–Weiss temperature is much rougher than an ordering temperature, and can have the wrong sign where couplings compete.", "A coupling's neighbours are the number of such pairs that an atom of its first site has, on average.", "The remaining notes are on the crystal's structure and ground state.", "r²SCAN puts the magnetic metals Cr, Fe and Co too low in energy beside many of their compounds, so one that has been made can seem unstable, most of all where that element is among its competing phases.", "r²SCAN can give a metal moments that are too large, or that the real one lacks, and can choose the wrong order."], "caution": "Some of these results are doubtful; see the notes after them.", "values": {"curie_temperature_K": null, "mean_field_temperature_K": 377, "curie_weiss_temperature_K": 374, "model_keeps_the_order": false, "magnon_bandwidth_meV": null, "mean_spins_with_what_they_induce_μB": {"Co": 0.82}, "chief_couplings": [{"pair": "Co–Co", "distance_Å": 2.78, "neighbours": 2, "J_meV": 30.0}, {"pair": "Co–Co", "distance_Å": 3.71, "neighbours": 2, "J_meV": 1.1}, {"pair": "Co–Co", "distance_Å": 4.1, "neighbours": 2, "J_meV": 5.4}, {"pair": "Co–Co", "distance_Å": 4.23, "neighbours": 4, "J_meV": 3.1}, {"pair": "Co–Co", "distance_Å": 4.92, "neighbours": 2, "J_meV": 2.2}, {"pair": "Co–Co", "distance_Å": 5.53, "neighbours": 4, "J_meV": 1.2}, {"pair": "Co–Co", "distance_Å": 6.75, "neighbours": 4, "J_meV": 1.6}, {"pair": "Co–Co", "distance_Å": 7.2, "neighbours": 2, "J_meV": 1.6}]}, "structure": {"cell": {"a": 6.302, "b": 3.715, "c": 7.139}, "sites": [["Nb", "4c", 0.02, 0.25, 0.1712], ["Co", "4c", 0.1462, 0.25, 0.5659], ["As", "4c", 0.28, 0.25, 0.8793]], "relaxed_in": "r²SCAN", "starting_structure": "a calculated one from the Materials Project"}, "ground_state": {"method": "r²SCAN", "program": "dft", "energy_above_hull_meV_per_atom": 32, "magnetic_order": "ferromagnetic"}, "notes_on_the_results": {"notes": ["In this calculation it is a metal.", "All of one atom's couplings add up to: Co +96.8 meV. The model fades them out between 12 and 24 Å, and each sum is of the faded ones, though the chief couplings are given whole.", "Cooled in UppASD, the model ends in a spiral with a period of about 43 Å, 0.29 meV per spin below this order. That gain is 0.6% of the cooled state's energy. In that state the Co–Co pairs at 4.23 Å that are parallel in this order have a mean cosine of +0.87, and the Co–Co pairs at 8.05 Å that are parallel in this order have a mean cosine of +0.50.", "In a classical Monte Carlo (UppASD) the cooled state orders at 243 K, against 377 K in mean field. Since that state isn't the collinear order that was calculated, only the mean-field figure, which is nearly the same for both, is given as a value. Moments this small change their size as they turn, which the model leaves out, so the temperatures may be wrong by a factor of two or more.", "The response is on a k-mesh of 512 points, with a smearing of 0.1 eV.", "A metal's distant couplings converge slowly. In our test on 142 metals of up to 16 atoms, by the force theorem, a k-mesh 1.5 times as fine, with the couplings faded out by 36 Å, changed the mean-field temperature by a median 1%. It changed those stiffnesses and magnon speeds that we would give as values by a median 3%, and one in ten by over 14%, and it reversed the order's stability against small turns in 9 of the metals."]}, "run_times": {"this_property": ["r²SCAN single point (12 atoms, 90 k-points, spin-polarised, light settings): 11 s on 4 vCPUs (AMD EPYC).", "r²SCAN single point with exchange couplings (12 atoms, 512 k-points, spin-polarised): 4.5 min on 16 vCPUs (Intel Xeon).", "UppASD, classical Heisenberg Monte Carlo temperature scan with the model's ground state (4 spins and 2,732 couplings per cell, supercells of some thousands of spins): 5.8 min on 4 vCPUs (AMD EPYC).", "Together these used 95 vCPU-minutes."]}}